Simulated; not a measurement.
{"formula": "Rb2Se2", "space_group": "P-62m", "property": "spin–orbit splittings at the band edges", "method": {"name": "r²SCAN with spin–orbit coupling", "program": "dft", "known_error": "In our tests on 11 semiconductors with no atom heavier than tellurium, r²SCAN's split-off energies were typically 5% under the measured ones (in Carrier and Wei, arXiv:cond-mat/0403409), while its gaps are usually too narrow, and its spin splittings have had only one test against measurement (Sakano et al., arXiv:1205.3005)."}, "notes": ["The bands, and so the gap, were made self-consistent with spin–orbit coupling, with no atom moved.", "The remaining notes are on the crystal's structure and ground state.", "A real form can lie above another if it is made at high pressure or temperature. DFT can also misrank two forms, as r²SCAN puts rutile above anatase, and hcp Co above bcc.", "The gap in r²SCAN+rVV10 is typically 20 to 30% too narrow, by our tests."], "values": {"r²SCAN_gap_without_the_coupling_eV": 1.22, "r²SCAN_gap_with_the_coupling_eV": 1.1, "valence_top_at": "Γ", "conduction_bottom_at": "A", "valence_spin_splitting_meV": 0, "valence_spin_splitting_coefficient_α_eV_Å": "under 0.05", "conduction_spin_splitting_meV": 0, "conduction_spin_splitting_coefficient_α_eV_Å": "under 0.05"}, "structure": {"cell": {"a": 9.272, "c": 6.145}, "sites": [["Rb", "3f", 0.3134, 0, 0], ["Rb", "3g", 0.6479, 0, 0.5], ["Se", "2e", 0, 0, 0.3045], ["Se", "4h", "1/3", "2/3", 0.1969]], "relaxed_in": "r²SCAN+rVV10", "starting_structure": "a calculated one from the Materials Project"}, "ground_state": {"method": "r²SCAN+rVV10", "program": "dft", "energy_above_hull_meV_per_atom": 14, "magnetic_order": "none"}, "notes_on_the_results": {"notes": ["Without the coupling, neither edge is a threefold level that lies clear of the other bands, so no split-off energy is given.", "Spins at the valence edge: the band's two branches lie within 1 meV of each other. Near Γ they have no splitting that is linear in k, or one with a coefficient under 0.05 eV Å.", "Spins at the conduction edge: the band's two branches lie within 1 meV of each other. Near A they have no splitting that is linear in k, or one with a coefficient under 0.05 eV Å.", "The remaining notes are on the crystal's structure and ground state.", "The crystal lies 14 meV per atom above another structure of this formula, one built by analogy with a form of RbTe, in space group Pbam."]}, "run_times": {"this_property": ["r²SCAN single point, 2 runs (12 atoms): 17 s (36 k-points) and 27 s (96 k-points) on 4 vCPUs (AMD EPYC).", "r²SCAN single point with band energies (12 atoms, 36 k-points, bands at 44 k-points): 20 s on 16 vCPUs (AMD EPYC).", "r²SCAN single point with band energies, 2 runs (12 atoms, 36 k-points): 22 s (bands at 6 k-points) and 25 s (bands at 12 k-points) on 4 vCPUs (AMD EPYC).", "r²SCAN+SOC single point with band energies (12 atoms, 36 k-points, with a search for the band edges over many further k-points): 74 s on 16 vCPUs (AMD EPYC).", "Together these used 31 vCPU-minutes."]}}